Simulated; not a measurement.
{"formula": "CuH10As4O16", "space_group": "P-1", "property": "relaxed structure and formation energy", "method": {"name": "r²SCAN+rVV10", "program": "dft", "known_error": "On molecular and organic crystals with hydrogen in our tests, none with a Hubbard U, it put 14 formation energies 0.1 eV per atom below their measured enthalpies, and made volumes 5% too small, on average. Its competing phases and elements may have used any of our builds. Put on one zero, their energies agreed within 0.13 meV per atom in nine of ten, but about one magnetic run in fifty ended in another state."}, "notes": ["A learned potential took the relaxation's first steps, and DFT finished it. No distortion of lower symmetry was looked for, except any that an order of spins or orbitals brings, so the crystal may be unstable against one.", "The hull is built from a list of measured and predicted phases of these elements, in the same method. Most of those were relaxed by a learned potential and then loosely by DFT, which in a few left the potential's cell as it was.", "In our tests the cohesive energies of 22 transition metals missed by 0.4 eV per atom on average, and a compound carries its elements' errors in proportion.", "The formation energy leaves out zero-point energy, which matters with so much hydrogen.", "A label such as H1 counts that element's sites, in the structure's order.", "Our list of phases has no other structure of this formula, so none was compared.", "Its gap is called direct or indirect in the zone of the magnetic cell, which is twice as large as the crystal's primitive cell and folds its bands.", "Without a U, the gap in r²SCAN+rVV10 of a compound with moments on an open d shell can be several times too narrow.", "r²SCAN+rVV10 can choose the wrong magnetic order, or give one to a crystal that really has none."], "structure": {"cell": {"a": 5.355, "b": 7.514, "c": 8.103, "alpha": 106.16, "beta": 97.82, "gamma": 93.76}, "sites": [["Cu", "1a", 0, 0, 0], ["H", "2i", 0.0216, 0.4097, 0.2162], ["H", "2i", 0.0961, 0.1098, 0.4272], ["H", "2i", 0.3322, 0.2881, 0.9266], ["H", "2i", 0.4141, 0.9609, 0.3041], ["H", "2i", 0.4347, 0.4598, 0.3446], ["As", "2i", 0.0397, 0.2828, 0.6986], ["As", "2i", 0.4162, 0.8094, 0.7913], ["O", "2i", 0.105, 0.2446, 0.4916], ["O", "2i", 0.115, 0.9035, 0.2757], ["O", "2i", 0.1348, 0.5311, 0.2657], ["O", "2i", 0.1427, 0.79, 0.8664], ["O", "2i", 0.3147, 0.3634, 0.8424], ["O", "2i", 0.3284, 0.1548, 0.0541], ["O", "2i", 0.4101, 0.9752, 0.6825], ["O", "2i", 0.4106, 0.6006, 0.6367]], "relaxed_in": "r²SCAN+rVV10", "before_relaxation": {"source": "a calculated one from the Materials Project", "space_group": "P-1", "cell": {"a": 5.472, "b": 7.715, "c": 8.625, "alpha": 107.78, "beta": 98.55, "gamma": 92.94}, "sites": [["Cu", "1a", 0, 0, 0], ["H", "2i", 0.015, 0.4084, 0.2237], ["H", "2i", 0.1103, 0.1074, 0.4416], ["H", "2i", 0.3139, 0.284, 0.9258], ["H", "2i", 0.4089, 0.961, 0.2961], ["H", "2i", 0.4239, 0.4524, 0.3356], ["As", "2i", 0.0343, 0.2818, 0.6989], ["As", "2i", 0.4214, 0.8152, 0.7975], ["O", "2i", 0.1204, 0.2415, 0.5057], ["O", "2i", 0.1287, 0.9032, 0.2881], ["O", "2i", 0.1316, 0.5264, 0.2745], ["O", "2i", 0.1407, 0.7945, 0.8592], ["O", "2i", 0.2954, 0.3645, 0.8528], ["O", "2i", 0.3251, 0.1511, 0.0488], ["O", "2i", 0.4161, 0.9796, 0.6965], ["O", "2i", 0.419, 0.6044, 0.6465]]}}, "values": {"formation_energy_eV_per_atom": -1.161, "energy_above_hull_meV_per_atom": 4, "cohesive_energy_eV_per_atom": 3.91, "band_gap_eV": 1.93, "gap_is_direct": false, "least_direct_gap_eV": 1.96, "density_g_per_cm3": 3.39, "volume_Å3_per_atom": 9.95, "magnetic_order": "antiferromagnetic", "kind_of_order_is_decided_in_this_method": true, "net_moment_μB_per_formula_unit": 0.0, "dimensions_of_bonding": 1, "is_polar": false, "nearest_neighbours_Å": {"H–O": 0.98, "As–O": 1.66, "Cu–O": 1.92}, "neighbours": {"Cu": "6 O (2 at 1.92, 2 at 1.97 and 2 at 2.55 Å)", "H1, H2, H3 and H4": "1 O at 1.00 to 1.01 Å, facing 1 O at 1.60 to 1.71 Å (O–H···O 164 to 176°)", "H5": "1 O at 0.98 Å, facing 1 O at 1.82 Å (O–H···O 168°)", "As1 and As2": "4 O at 1.66 to 1.71 Å [AsO₄ tetrahedron, angles 104 to 114°]", "O1, O3, O5, O7 and O8": "1 H at 0.98 to 1.01 Å and 1 As at 1.71 Å", "O2": "1 H at 1.60 Å (bonded to another atom), 1 As at 1.66 Å and 1 Cu at 2.55 Å (As–O–Cu 120°)", "O4 and O6": "1 H at 1.61 to 1.63 Å (bonded to another atom), 1 As at 1.67 to 1.68 Å and 1 Cu at 1.92 to 1.97 Å (As–O–Cu 123 to 134°)"}, "lowest_mixture_of_other_formulas": [{"formula": "H5As3O10", "space_group": "P-1", "share_of_atoms": 0.387, "formation_energy_eV_per_atom": -1.202, "structure_is_from": "the Materials Project"}, {"formula": "H2O", "space_group": "R-3", "share_of_atoms": 0.323, "formation_energy_eV_per_atom": -1.067, "structure_is_from": "the Materials Project"}, {"formula": "CuAs2O6", "space_group": "C2/m", "share_of_atoms": 0.29, "formation_energy_eV_per_atom": -1.227, "structure_is_from": "Alexandria"}], "energy_above_that_mixture_meV_per_atom": 4}, "notes_on_the_results": {"notes": ["Through its 6 O, Cu shares corners with 6 As. Through its 4 O, As1 shares a corner with 1 Cu. Through its 4 O, As2 shares corners with 2 Cu.", "The strongest bonds, judged by their lengths, form chains and separate H₃AsO₄ groups, and the shortest contact between those is H–O at 1.60 Å. Between atoms other than H it is Cu–O at 2.55 Å.", "The formation energy is relative to fcc Cu, H₂ molecules, grey As and O₂ molecules.", "The relaxed crystal is itself among the listed phases, one from the Materials Project, and the Materials Project or the COD lists a sample in its space group."]}, "run_times": {"relaxation_and_ground_state": ["The learned potential PET-MAD, first guess at the structure, which DFT may not use (31 atoms): 16 s on 4 vCPUs (AMD EPYC).", "r²SCAN+rVV10 single point, 16 runs: from 6 s (31 atoms, 36 k-points, light settings) to 19 s (62 atoms, 24 k-points, spin-polarised, light settings) on 16 vCPUs (AMD EPYC), summing to 3.5 min.", "r²SCAN+rVV10 relaxation, 4 runs (spin-polarised): from 22 s (31 atoms, 36 k-points, 9 steps) to 67 s (62 atoms, 72 k-points, 3 steps) on 16 vCPUs (AMD EPYC), summing to 2.5 min.", "r²SCAN+rVV10 single point with band energies, 2 runs (62 atoms, 72 k-points, spin-polarised): 79 s (bands at 51 k-points) and 1.7 min (bands at 93 k-points) on 16 vCPUs (AMD EPYC).", "Together these used 2.4 vCPU-hours."]}}